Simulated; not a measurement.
{"material": "amorphous SiO₂/largely crystalline HfO₂ with an oxide layer of 75% Dy and 25% Nb", "family": "dipole layers between amorphous silica and largely crystalline hafnia", "design": {"dopant": "Dy", "codopant": "Nb", "share": 25}, "added_cations_1e14_per_cm2": {"Dy": 5.44, "Nb": 1.81}, "method": "Learned potentials made this structure. NEP89 quenched the two films, and PET-MAD relaxed them, and then, with every mass set to 25 u, melted the middle of the stack at 5000 K, held it at 3200 K for 4.5 ps, cooled it to 1400 K in 9 ps and then to 100 K, and relaxed it. r²SCAN in our DFT code at 500 eV (PAW, Γ point, dipole correction) then relaxed it for up to 12 steps, towards 0.12 eV/Å. Atoms tagged 0 stayed where the potentials put them, and those tagged 2 moved as one body. The undoped stacks' and crystalline oxides' values were calculated beforehand in our DFT code, with the same PAW files. A threshold shift is the vacuum step of a blank, which is the same stack with a layer of HfO₂, less this stack's. The learned potential is poor for open 4f shells, so it melted Y in place of Dy, and only the DFT relaxation tells the two apart. There Dy is trivalent, with its 4f electrons held in the core, so their levels are left out of the gap.", "check_against_measurements": "This method missed its check: for six elements, differences between mean shifts were 0.32 V off, where 0.25 was allowed and predicting no change gives 0.44. That supports a large change's direction, and not its size. The other quantities are unchecked. Measured with Dy alone, in other stacks: about −0.25 V from a 1 nm cap, of which an unknown share reached the interface (Van Elshocht et al., Journal of Vacuum Science and Technology B 27, 209, 2009). No measured shift was compared for Nb.", "limits": "There is no silicon channel, gate metal or fixed charge, and the layer was put at the interface by hand. The potentials have no explicit long-range electrostatics. PET-MAD's energies favour large dipoles more than r²SCAN's do, so it probably exaggerates differences between layers. The slab's free faces can set its gap. The melt's height is fixed by an assumed volume for each oxide, which the added thickness mostly repeats.", "note": "This is one small glass. Its step scatters from glass to glass by 0.6 to 1.2 V, depending on the layer, so only the mean of many is a prediction. A state's shares are as our DFT code divides it among the atoms, and another division would give other shares.", "caution": "Some of these results are doubtful; see the notes after them.", "zero_of_the_shifts": "The blank only adds HfO₂ to HfO₂, which should shift nothing, yet its vacuum step lies 0.26 ± 0.05 V from that of the stack with no layer, for an unknown cause. So the zero of these shifts is unsure by about that much, and those from the blank were mostly more negative than the measured ones.", "threshold_shift_of_all_cells_V": {"mean": -0.32, "standard_error": 0.066, "cells": 128, "mean_from_the_stack_with_no_layer": -0.056}, "r2SCAN": {"vacuum_step_hafnia_less_silica_eV": -1.523, "slab_gap_eV": 3.798, "highest_filled_state_shares": {"Si": 0.02, "O": 0.95, "Hf": 0.02, "Dy": 0.02, "Nb": 0.01}, "lowest_empty_state_shares": {"Si": 0.02, "O": 0.32, "Hf": 0.01, "Dy": 0.01, "Nb": 0.65}, "threshold_shift_V": -0.26, "largest_force_left_eV_per_angstrom": 0.108, "dopants": {"Dy": {"effective_coordination_number": 5.85, "oxygen_bond_angstrom": 2.287, "share_of_its_oxygens_on_Si": 0.61, "share_of_its_oxygens_on_Hf": 0.43}, "Nb": {"effective_coordination_number": 4.88, "oxygen_bond_angstrom": 1.946, "share_of_its_oxygens_on_Si": 0.6, "share_of_its_oxygens_on_Hf": 0.1}}, "Si_O_Si_bridges": 38, "oxygens_on_one_Si": 20, "O_O_bonds": 0}, "structure_from_the_learned_potentials": {"cell_angstrom": [10.5, 10.5, 30.0], "elements": "Si Si Si O O Si O Si O O O O O Si O Si O Si O O O Si O O Si O O O O O Si Si Si O Si Si O Si O O O O Si O Si O O O O O Si Si O O O Si Si O O O Si O O Si O O O O O O O O O O Hf O Hf Hf Hf O O Hf O O O O O O Hf Hf O Hf Hf O O Hf Hf O O Hf Hf Hf O O O Hf O Hf O Hf Hf O O O O O Hf O O Hf O O O O O O O O O O Hf O O O O O Hf O O Hf O O O Hf Dy Dy O O O O Nb O O O O O Dy O Dy O Nb O O Dy O Dy", "tags": "0111111110000101010111011111001000110011111001111100000000010000100101112111222211211221122121221212212121112212111211221111212112112221212222211111111111111111111111", "positions_angstrom": [[6.223, 4.49, 6.851], [5.954, 4.418, 9.905], [8.336, 2.822, 10.8], [2.422, 4.656, 11.775], [6.172, 2.142, 13.983], [1.181, 5.537, 11.156], [0.95, 5.006, 9.624], [6.894, 9.661, 16.25], [1.511, 7.125, 10.938], [4.187, 0.811, 6.2], [7.568, 8.087, 6.302], [6.368, 3.982, 8.379], [7.666, 4.291, 6.103], [4.939, 7.784, 12.615], [9.73, 7.758, 7.783], [3.423, 10.486, 11.822], [4.166, 2.169, 8.395], [8.169, 4.64, 15.671], [9.373, 4.705, 8.038], [8.734, 3.155, 15.495], [2.702, 0.389, 15.082], [2.264, 1.634, 14.124], [4.89, 8.663, 6.656], [1.009, 0.346, 17.123], [2.558, 7.375, 17.408], [5.461, 5.924, 9.788], [4.158, 9.33, 12.793], [7.211, 0.062, 11.441], [3.679, 10.112, 8.494], [10.27, 10.38, 7.511], [7.467, 0.15, 9.775], [9.988, 9.17, 8.525], [6.169, 7.696, 7.111], [6.127, 0.39, 8.676], [5.259, 7.496, 9.842], [3.997, 4.81, 12.08], [9.416, 6.224, 5.754], [9.2, 7.764, 6.249], [9.813, 3.29, 10.396], [4.145, 6.464, 12.124], [2.288, 9.63, 11.122], [1.135, 7.246, 16.721], [2.122, 8.37, 10.118], [8.571, 9.499, 9.202], [10.389, 3.931, 9.05], [5.798, 8.116, 11.261], [8.064, 1.659, 9.717], [7.314, 4.068, 10.711], [3.651, 7.858, 9.633], [4.862, 2.053, 16.401], [9.216, 4.729, 6.407], [3.746, 9.859, 6.874], [6.428, 7.874, 8.735], [5.076, 3.48, 6.246], [2.205, 9.547, 6.334], [0.645, 10.102, 6.178], [0.906, 2.618, 6.508], [0.977, 9.071, 9.145], [0.717, 1.18, 5.706], [4.76, 3.913, 10.908], [3.995, 2.358, 6.774], [5.842, 6.102, 6.813], [2.51, 2.918, 6.382], [4.596, 0.791, 9.157], [4.417, 0.695, 10.753], [0.59, 2.769, 8.128], [10.373, 3.712, 5.832], [8.799, 0.641, 14.35], [10.183, 8.895, 5.483], [6.43, 8.806, 18.933], [3.04, 2.882, 14.849], [4.528, 4.339, 13.506], [9.797, 4.612, 22.695], [6.323, 0.796, 19.009], [7.958, 4.74, 19.168], [2.746, 6.13, 18.548], [1.048, 0.477, 22.988], [6.296, 8.385, 24.085], [2.792, 3.138, 24.087], [6.296, 9.859, 22.696], [7.99, 3.289, 20.721], [9.723, 2.187, 20.422], [6.296, 1.886, 22.502], [1.074, 0.742, 20.756], [4.465, 8.513, 20.449], [4.544, 1.842, 24.46], [1.046, 1.847, 24.46], [4.545, 0.728, 20.847], [6.268, 2.188, 20.434], [9.796, 3.14, 24.088], [2.798, 9.862, 22.702], [9.893, 7.384, 20.355], [6.293, 3.137, 24.087], [9.897, 6.05, 18.767], [1.046, 7.095, 24.461], [9.799, 8.389, 24.089], [4.736, 10.011, 19.07], [2.797, 1.889, 22.502], [7.451, 8.109, 16.285], [4.546, 0.475, 22.987], [4.544, 5.723, 22.981], [8.075, 10.026, 19.209], [6.299, 7.135, 22.498], [4.442, 5.954, 20.74], [8.042, 1.842, 24.459], [0.979, 10.096, 18.974], [6.101, 6.169, 18.745], [2.83, 2.117, 20.404], [8.047, 7.092, 24.454], [1.046, 5.728, 22.985], [6.297, 7.407, 20.367], [1.042, 4.289, 24.514], [9.536, 3.529, 18.822], [1.026, 3.242, 20.38], [4.524, 3.287, 20.594], [4.545, 4.283, 24.508], [0.914, 4.409, 18.713], [1.105, 6.001, 20.812], [9.802, 1.891, 22.504], [2.797, 8.387, 24.087], [1.078, 8.541, 20.472], [2.894, 3.471, 18.721], [8.029, 0.02, 17.026], [8.081, 0.742, 20.875], [8.044, 4.284, 24.51], [7.997, 5.998, 20.76], [9.799, 9.862, 22.701], [8.165, 8.494, 20.626], [6.299, 3.597, 18.853], [6.295, 4.609, 22.695], [2.73, 7.31, 20.402], [9.723, 0.852, 18.898], [4.548, 7.09, 24.454], [2.795, 7.138, 22.5], [9.807, 7.141, 22.501], [2.964, 0.733, 18.861], [8.045, 5.724, 22.983], [9.778, 8.754, 18.623], [2.793, 4.611, 22.699], [8.046, 0.473, 22.988], [4.548, 9.532, 24.512], [8.045, 9.534, 24.513], [1.048, 9.537, 24.517], [4.578, 4.676, 18.998], [9.766, 1.453, 16.414], [9.492, 7.138, 16.815], [2.69, 8.655, 18.477], [7.976, 5.355, 17.131], [8.455, 2.419, 12.372], [6.654, 4.731, 15.073], [5.005, 3.401, 15.189], [10.498, 5.28, 12.191], [3.784, 7.515, 16.374], [9.283, 5.592, 14.975], [4.628, 4.668, 16.722], [5.377, 7.595, 14.144], [2.635, 1.957, 16.954], [0.71, 2.06, 14.23], [4.212, 9.381, 15.113], [2.809, 1.216, 12.652], [7.357, 0.868, 13.338], [0.866, 3.288, 17.094], [5.362, 9.757, 16.927], [9.985, 3.767, 13.555], [6.452, 10.07, 14.7], [5.819, 6.496, 16.229]]}, "structure_after_r2SCAN": {"cell_angstrom": [10.5, 10.5, 30.0], "elements": "Si Si Si O O Si O Si O O O O O Si O Si O Si O O O Si O O Si O O O O O Si Si Si O Si Si O Si O O O O Si O Si O O O O O Si Si O O O Si Si O O O Si O O Si O O O O O O O O O O Hf O Hf Hf Hf O O Hf O O O O O O Hf Hf O Hf Hf O O Hf Hf O O Hf Hf Hf O O O Hf O Hf O Hf Hf O O O O O Hf O O Hf O O O O O O O O O O Hf O O O O O Hf O O Hf O O O Hf Dy Dy O O O O Nb O O O O O Dy O Dy O Nb O O Dy O Dy", "tags": "0111111110000101010111011111001000110011111001111100000000010000100101112111222211211221122121221212212121112212111211221111212112112221212222211111111111111111111111", "positions_angstrom": [[6.223, 4.49, 6.851], [5.93, 4.396, 9.894], [8.318, 2.792, 10.77], [2.369, 4.621, 11.766], [6.162, 2.027, 13.843], [1.164, 5.535, 11.123], [0.969, 4.996, 9.589], [6.911, 9.462, 16.048], [1.516, 7.11, 10.909], [4.187, 0.811, 6.2], [7.568, 8.087, 6.302], [6.368, 3.982, 8.379], [7.666, 4.291, 6.103], [4.941, 7.716, 12.542], [9.73, 7.758, 7.783], [3.451, 10.435, 11.767], [4.166, 2.169, 8.395], [8.159, 4.456, 15.477], [9.373, 4.705, 8.038], [8.735, 2.981, 15.314], [2.669, 0.249, 14.881], [2.237, 1.528, 13.977], [4.89, 8.663, 6.656], [1.025, 0.146, 16.913], [2.549, 7.142, 17.176], [5.459, 5.902, 9.762], [4.171, 9.265, 12.722], [7.213, 0.008, 11.377], [3.679, 10.112, 8.494], [10.27, 10.38, 7.511], [7.465, 0.142, 9.729], [9.988, 9.17, 8.525], [6.169, 7.696, 7.111], [6.127, 0.39, 8.676], [5.252, 7.467, 9.807], [3.951, 4.774, 12.03], [9.416, 6.224, 5.754], [9.2, 7.764, 6.249], [9.792, 3.308, 10.397], [4.103, 6.427, 12.053], [2.307, 9.594, 11.082], [1.136, 7.033, 16.472], [2.127, 8.342, 10.081], [8.571, 9.499, 9.202], [10.389, 3.931, 9.05], [5.818, 8.058, 11.221], [8.082, 1.643, 9.671], [7.268, 4.013, 10.722], [3.652, 7.835, 9.584], [4.83, 1.826, 16.195], [9.216, 4.729, 6.407], [3.746, 9.859, 6.874], [6.428, 7.874, 8.735], [5.076, 3.48, 6.246], [2.205, 9.547, 6.334], [0.645, 10.102, 6.178], [0.906, 2.618, 6.508], [0.977, 9.071, 9.145], [0.717, 1.18, 5.706], [4.704, 3.884, 10.85], [3.995, 2.358, 6.774], [5.842, 6.102, 6.813], [2.51, 2.918, 6.382], [4.596, 0.791, 9.157], [4.48, 0.648, 10.745], [0.59, 2.769, 8.128], [10.373, 3.712, 5.832], [8.837, 0.447, 14.206], [10.183, 8.895, 5.483], [6.437, 8.573, 18.74], [3.031, 2.756, 14.702], [4.492, 4.296, 13.444], [9.805, 4.338, 22.451], [6.333, 0.556, 18.782], [7.982, 4.49, 18.943], [2.731, 5.904, 18.312], [1.056, 0.203, 22.744], [6.305, 8.112, 23.841], [2.801, 2.865, 23.843], [6.305, 9.586, 22.452], [8.007, 3.041, 20.501], [9.735, 1.936, 20.189], [6.304, 1.613, 22.258], [1.086, 0.48, 20.522], [4.456, 8.254, 20.216], [4.553, 1.568, 24.216], [1.054, 1.574, 24.216], [4.559, 0.468, 20.62], [6.29, 1.942, 20.2], [9.804, 2.867, 23.844], [2.806, 9.588, 22.458], [9.907, 7.139, 20.116], [6.301, 2.864, 23.843], [9.918, 5.821, 18.528], [1.054, 6.822, 24.217], [9.808, 8.116, 23.845], [4.742, 9.771, 18.864], [2.805, 1.616, 22.258], [7.477, 7.919, 16.081], [4.554, 0.202, 22.743], [4.552, 5.45, 22.737], [8.089, 9.779, 18.979], [6.308, 6.862, 22.254], [4.451, 5.698, 20.512], [8.05, 1.569, 24.215], [0.986, 9.856, 18.737], [6.092, 5.95, 18.516], [2.844, 1.872, 20.174], [8.055, 6.819, 24.21], [1.054, 5.455, 22.741], [6.299, 7.157, 20.136], [1.05, 4.016, 24.27], [9.553, 3.291, 18.606], [1.035, 2.979, 20.159], [4.545, 3.022, 20.36], [4.553, 4.01, 24.264], [0.932, 4.194, 18.522], [1.115, 5.73, 20.565], [9.81, 1.618, 22.26], [2.805, 8.114, 23.843], [1.092, 8.285, 20.247], [2.897, 3.249, 18.524], [8.036, -0.178, 16.828], [8.094, 0.488, 20.64], [8.053, 4.011, 24.266], [8.008, 5.748, 20.526], [9.807, 9.588, 22.457], [8.188, 8.242, 20.392], [6.328, 3.359, 18.63], [6.304, 4.335, 22.451], [2.739, 7.062, 20.166], [9.732, 0.616, 18.666], [4.556, 6.817, 24.21], [2.803, 6.865, 22.256], [9.815, 6.868, 22.257], [2.984, 0.499, 18.634], [8.053, 5.45, 22.739], [9.796, 8.52, 18.392], [2.801, 4.338, 22.455], [8.054, 0.2, 22.744], [4.556, 9.258, 24.268], [8.053, 9.26, 24.269], [1.057, 9.264, 24.273], [4.602, 4.428, 18.77], [9.765, 1.264, 16.218], [9.505, 6.923, 16.574], [2.679, 8.427, 18.234], [7.977, 5.164, 16.936], [8.464, 2.34, 12.322], [6.654, 4.567, 14.883], [5.003, 3.22, 15.029], [10.462, 5.297, 12.127], [3.785, 7.294, 16.164], [9.285, 5.406, 14.795], [4.667, 4.464, 16.578], [5.396, 7.499, 14.05], [2.617, 1.761, 16.764], [0.687, 1.93, 14.107], [4.169, 9.232, 15.011], [2.805, 1.2, 12.505], [7.379, 0.748, 13.237], [0.878, 3.102, 16.889], [5.389, 9.524, 16.751], [10.023, 3.673, 13.408], [6.449, 9.943, 14.534], [5.827, 6.325, 16.051]]}, "notes_on_the_results": {"known_limit": "Where our DFT code holds a lanthanide's 4f shell in the core, it uses pslibrary's PAW files with an added f projector. That projector was set by agreement with VASP, so a repeat in VASP isn't wholly independent. "}, "run_times": ["melt and quench of 2 cells with the learned potential PET-MAD, 64 runs (166 atoms): 2,020 to 5,031 s each on 4 vCPUs (AMD EPYC, Intel Xeon).", "r²SCAN relaxation in our DFT code, 128 runs (166 atoms): 117 to 952 s each on 16 vCPUs (AMD EPYC, Intel Xeon).", "HSE06 single point in our DFT code, 4 runs (166 atoms): 514 to 1,185 s each on 16 vCPUs (AMD EPYC, Intel Xeon)."]}